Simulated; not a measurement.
{"formula": "SrFeIrO5", "space_group": "P-1", "property": "dielectric response", "method": {"name": "PBEsol+U (U = 3.5 eV on Fe and 2.5 eV on Ir) perturbation theory, at 0 K, in its magnetic order", "program": "dft", "known_error": "In our tests of PBEsol on magnetic insulators, nearly all with a U, the electronic permittivity was typically 17% above the measured one (17 crystals, whose mean errors ran from 5 to 40%), and the static one typically 15% off, mostly too high, and at worst by about 43% (19, many measured at room temperature), but no tested crystal had a moment on a 4d or 5d metal."}, "notes": ["The indices and the reflectance, at normal incidence, hold well below the gap and above the vibrations, and the polarisability is by Clausius and Mossotti's relation. A single permittivity is a mean over directions, and the single index and the reflectance follow from the mean electronic permittivity. The principal indices are listed lowest first, and the birefringence is their spread.", "Tensors have x along a and y in the plane of a and b, and a Born tensor is that of the atom at its site's listed position, with a row for each direction of the field. An element's sites are numbered in the structure's order.", "The listed frequencies are harmonic, at Γ and transverse, with each degenerate set given once. Stability away from Γ wasn't calculated.", "The values leave out spin–orbit coupling.", "The remaining notes are on the crystal's structure and ground state.", "The magnetic orders were compared without spin–orbit coupling, which is strong on Ir, and can change which is lowest.", "r²SCAN+U can choose the wrong magnetic order, or give one to a crystal that really has none."], "caution": "Some of these results are doubtful; see the notes after them.", "values": {"static_permittivity": 21.5, "electronic_permittivity": 11.9, "ionic_permittivity": 9.62, "refractive_index": 3.45, "principal_refractive_indices": [3.208, 3.266, 3.843], "birefringence": 0.635, "reflectance_below_the_gap": 0.303, "electronic_polarisability_Å3_per_formula_unit": 19.4, "static_permittivity_tensor": [[20.2, 0.8, -1.3], [0.8, 19.6, -2.0], [-1.3, -2.0, 24.8]], "electronic_permittivity_tensor": [[10.7, 0, 0.2], [0, 10.9, -1.5], [0.2, -1.5, 14.2]], "born_charges_e": [{"site": "Sr", "mean": 2.63, "tensor": [[2.84, 0.15, 0.14], [0.12, 2.76, 0.16], [0.27, 0.07, 2.28]]}, {"site": "Fe", "mean": 3.56, "tensor": [[3.69, -0.38, 0.34], [-0.8, 3.66, 0.42], [-0.26, -0.17, 3.34]]}, {"site": "Ir1", "mean": 6.28, "tensor": [[6.26, 0.66, -0.1], [0.47, 5.5, -0.92], [2.27, -0.73, 7.07]]}, {"site": "Ir2", "mean": 6.51, "tensor": [[4.92, -0.17, -0.56], [0.4, 7.47, -0.26], [-0.13, 1.67, 7.14]]}, {"site": "O1", "mean": -2.46, "tensor": [[-1.09, -0.3, 0.72], [-0.2, -1.49, 1.45], [0.28, 1.27, -4.8]]}, {"site": "O2", "mean": -2.26, "tensor": [[-2.88, 0.53, 1.21], [0.57, -2.01, -0.62], [0.96, -0.48, -1.89]]}, {"site": "O3", "mean": -2.8, "tensor": [[-1.59, -0.19, -0.33], [-0.12, -4.65, -1.29], [-0.06, -1.46, -2.15]]}, {"site": "O4", "mean": -2.29, "tensor": [[-2.46, 0.93, -0.71], [1.02, -2.84, 0.96], [-0.93, 0.68, -1.56]]}, {"site": "O5", "mean": -2.78, "tensor": [[-4.09, -0.98, -1.04], [-1.02, -1.91, -0.49], [-1.33, -0.38, -2.33]]}], "infrared_active_frequencies_cm-1": [84, 121, 126, 146, 173, 217, 220, 225, 247, 268, 295, 318, 335, 354, 380, 389, 426, 458, 570, 584, 610, 621, 690, 712], "permittivity_that_each_adds": [1.88, 0.07, 0.06, 0.42, 0.31, 0.28, 0.06, 0.22, 0.22, 0.46, 0.69, 0.3, 0.48, 0.3, 0.14, 0.33, 0.06, 0.21, 0.85, 0.32, 0.69, 0.81, 0.46, 0.03], "other_optical_frequencies_cm-1": [71, 73, 127, 139, 189, 199, 209, 232, 270, 294, 332, 379, 381, 431, 455, 474, 587, 666, 685, 733, 750], "highest_polar_longitudinal_frequency_cm-1": 737}, "structure": {"cell": {"a": 5.641, "b": 5.887, "c": 7.276, "alpha": 106.31, "beta": 100.65, "gamma": 108.7}, "sites": [["Sr", "2i", 0.3462, 0.6794, 0.2176], ["Fe", "2i", 0.3069, 0.6813, 0.7291], ["Ir", "1a", 0, 0, 0], ["Ir", "1b", 0, 0, 0.5], ["O", "2i", 0.0635, 0.9176, 0.2401], ["O", "2i", 0.0806, 0.692, 0.8846], ["O", "2i", 0.2534, 0.3444, 0.579], ["O", "2i", 0.2852, 0.8807, 0.5755], ["O", "2i", 0.3678, 0.2235, 0.0741]], "relaxed_in": "r²SCAN+U (U = 2.5 eV on Fe)", "starting_structure": "a calculated one from the Alexandria database"}, "ground_state": {"method": "r²SCAN+U", "program": "dft", "energy_above_hull_meV_per_atom": 33, "magnetic_order": "antiferromagnetic"}, "notes_on_the_results": {"notes": ["In r²SCAN+U the gap is under 0.3 eV, so the crystal was relaxed again in PBEsol+U, with a U of 3.5 eV on Fe and 2.5 eV on Ir. These results are for that crystal, and the structure that is given is the one from which it began. The new cell is 1.0% smaller, and its gap on the k-mesh is 0.28 eV.", "The k-mesh may be coarse for the vibrations. It wasn't refined further, since a small error in their forces would change the static permittivity by under 4%.", "The least direct gap is only 0.39 eV in PBEsol+U, whose gaps are usually too narrow, so the electronic permittivity and the figures that grow with it may be too large. In our tests r²SCAN's ε∞ was 7% above measurement in GaAs, but 29% in Cu₂O, whose band edge has d states.", "Of the 9.62 that the ions add to the mean permittivity, 1.88 comes from the vibration at 84 cm⁻¹ (kinetic energy 72% Sr and 22% Ir), 0.85 from that at 570 cm⁻¹ (89% O) and 0.81 from that at 621 cm⁻¹ (91% O). The polar vibrations' mean frequency, weighted by what each adds and taken over inverse squares, is 165 cm⁻¹.", "The lowest optical vibration's kinetic energy is 81% Sr and 11% O, and the highest one's 99% O.", "With so narrow a gap the electronic permittivity can be far off.", "The structure's symmetry forbids piezoelectricity.", "The remaining notes are on the crystal's structure and ground state.", "The crystal's relaxation began in space group C2/c with 16 atoms in the primitive cell, and didn't keep that symmetry.", "The ground state's band edges weren't searched for again with spin–orbit coupling, so its gap with that may be too wide.", "The crystal has moments on Ir, which has no U, and in our tests on such compounds so narrow a gap in r²SCAN+U was typically a seventh of HSE06's."]}, "run_times": {"this_property": ["PBEsol+U single point, 8 runs (32 atoms, spin-polarised): from 7 s (24 k-points) to 35 s (144 k-points) on 16 vCPUs, summing to 2.4 min.", "PBEsol+U search for the lowest filling of the orbitals (32 atoms, 8 k-points, spin-polarised, light settings): 4.2 min on 4 vCPUs (Intel Xeon).", "PBEsol+U relaxation (32 atoms, 60 k-points, spin-polarised, 6 steps): 91 s on 16 vCPUs (Intel Xeon).", "PBEsol+U single point with band energies, 3 runs (32 atoms, 100 k-points, spin-polarised): from 38 s (bands at 15 k-points) to 1.8 min (bands at 216 k-points) on 16 vCPUs (AMD EPYC), summing to 3.4 min.", "PBEsol+U DFPT Γ-point phonons, permittivity and Born charges with their ground state (32 atoms, 100 k-points, further k-points of its own for the field's response, spin-polarised): 43 min on 16 vCPUs (AMD EPYC).", "Together these used 14 vCPU-hours."]}}